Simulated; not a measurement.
{"formula": "ScMgInGa", "space_group": "Pmmm", "property": "plasma frequency and Fermi velocity", "method": {"name": "r²SCAN", "program": "The DFT code and BoltzTraP2 26.3.1", "known_error": "In our tests on 28 metals, its plasma frequencies missed the measured ones by 13% in the median and were mostly too high, most of all in the magnets Fe and FeSn, at 1.7 and 2.6 times the measured."}, "notes": ["BoltzTraP2 interpolated the bands from 425 irreducible k-points. The sums over the Fermi surface are at 300 K, without spin–orbit coupling. The plasma frequency is Drude's, unscreened. All electrons are taken to have one mean free path λ, which isn't calculated. Correlations that make electrons heavier are left out."], "values": {"plasma_frequency_eV": 5.19, "rms_fermi_velocity_1e5_m_per_s": 8.25, "resistivity_times_mean_free_path_1e-16_ohm_m2": 15.7, "lowest_plasma_frequency_eV": 5.12, "highest_plasma_frequency_eV": 5.24, "resistivity_times_mean_free_path_along_best_axis_1e-16_ohm_m2": 15.2, "resistivity_times_mean_free_path_along_worst_axis_1e-16_ohm_m2": 16.1}, "structure": {"cell": {"a": 4.202, "b": 4.315, "c": 4.394}, "sites": [["Sc", "1a", 0, 0, 0], ["Mg", "1g", 0, 0.5, 0.5], ["In", "1d", 0.5, 0, 0.5], ["Ga", "1f", 0.5, 0.5, 0]], "relaxed_in": "r²SCAN", "starting_structure": "a calculated one from the Alexandria database"}, "ground_state": {"method": "r²SCAN", "program": "dft", "energy_above_hull_meV_per_atom": 23, "magnetic_order": "none"}, "notes_on_the_results": {"notes": ["The plasma frequency is 5.24 eV along a, 5.23 along b and 5.12 along c, with a root mean square of 5.19. On their own k-mesh, these sums have 0.30 states per eV and atom at the Fermi level.", "The resistivity times λ is 15.2 × 10⁻¹⁶ Ω m² along a, 15.9 along c and 16.1 along b, with a harmonic mean of 15.7."]}, "run_times": {"this_property": ["r²SCAN single point with band energies, 3 runs (4 atoms, 588 k-points): from 9 s (bands at 320 k-points) to 15 s (bands at 425 k-points) on 4 vCPUs (AMD EPYC), summing to 35 s.", "BoltzTraP2, band interpolation and Boltzmann transport, 2 runs (4 atoms, 3 bands): 7 s (164 irreducible k-points) and 7 s (425 irreducible k-points) on 4 vCPUs (Intel Xeon).", "Together these used 3.3 vCPU-minutes."]}}